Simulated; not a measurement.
{"formula": "HfZrO4", "space_group": "P2_1", "property": "a dopant's or impurity's charge states, levels and formation energy", "of": {"defect": "Ca on Hf's site"}, "series": ["Guests on Hf's site in HfZrO4 (P2_1)", "Ca on Hf's site in different crystals"], "results": {"r²SCAN": {"method": {"name": "r²SCAN supercell at one k-point, searched from several starting structures in PBEsol, corrected for its size, and set against HSE06's band edges, with the energies of the states that are stable or nearly so from a larger supercell of 192 atoms", "program": "VASP 6.6.1 for the supercells and the alignment of the band edges, and our DFT code for the host's permittivities, gap in HSE06 and competing phases, with our own scripts for the search, the relaxations and the size correction", "known_error": "As it's run here, against 16 measured levels of s and p elements on a site (12 in Si or Ge), this method was 0.09 eV off on average, or 7% of the gap (34% at worst), where guessing mid-gap is 31% off. That passed our mark. It gave no value for 2 more. The tests of the method as it's run here weren't blind: the calculation, and our rules for which values count, were refined after results on those cases had been seen, though nothing was fitted to them. Localised holes have come out as much as 0.8 eV too deep, which for Zn in Ga₂O₃ was 108% of the measured depth. Formation energies were checked only for 8 interstitial 3d metals in Si, and were 0.43 eV (16%) from measured ones on average, and mostly too low.", "formation_energies": "They are VASP's, all lowered by 0.22 eV, which is our DFT code's difference from it on single points at a charge of −2, each with its own elements. That is because VASP's PAW files here are lighter."}, "values": {"host_band_gap_in_HSE06_eV": 5.71, "stable_charges": [0, -1, -2], "further_charges_may_be_stable": true, "transition_levels": [{"charges": "0/-1", "above_valence_band_eV": null, "below_conduction_band_eV": null}, {"charges": "-1/-2", "rests_on": "the carrier's orbital in the distorted cell without it, which avoids self-interaction", "above_valence_band_eV": 1.08, "below_conduction_band_eV": 4.63, "kind": "hole localised at the defect"}], "formation_energy_with_fermi_level_at_valence_band_top_eV": {"0": 3.48, "-1": 4.36, "-2": 5.44}, "formation_energy_with_fermi_level_in_mid_gap_eV": -0.27, "growth_for_these_energies": {"favours_the_defect": "most", "chemical_potentials_from_elements_at_0_K_eV": {"Ca": -5.74, "Hf": -9.21}, "in_equilibrium_with": ["the phases into which the crystal would decompose, in its place", "O₂ gas at 1000 K and 1 bar", "solid CaHfO₃ from the Materials Project", "solid HfO₂ from the Materials Project"]}, "unpaired_electrons": {"0": 0, "-1": 1, "-2": 0}, "capture_of_a_carrier": {"charge_before": -1, "captures": "electron", "zero_phonon_line_eV": 4.63, "relaxation_energy_eV": 1.11, "mean_phonon_energy_meV": 54, "huang_rhys_factor": 20.7, "classical_barrier_to_nonradiative_capture_eV": 2.77, "emission_peak_if_radiative_eV": 3.51, "emission_width_at_300_K_eV": 0.65}}, "bader_charges": {"method": "Bader's partition of r²SCAN's density in our DFT code, on VASP's structures and spins, in units of e. They are usually much smaller than formal charges.", "by_the_cell's_charge": {"0": {"guest": 1.56, "atom_that_it_replaces": 2.74, "nearest_neighbours": [{"element": "O", "count": 7, "mean_charge": -1.18, "in_the_perfect_crystal": -1.36}]}, "−2": {"guest": 1.58, "atom_that_it_replaces": 2.74, "nearest_neighbours": [{"element": "O", "count": 7, "mean_charge": -1.35, "in_the_perfect_crystal": -1.36}]}}}, "second_code": {"method": "Our DFT code repeated the stable states in r²SCAN as single points on VASP's structures and spins, with its own PAW files and its own energies of the elements. It then searched each for a lower electronic state, with the spin free and the atoms held. The structures, the band edges, any change in a larger supercell and any hydrogen-like estimate are taken from the first calculation, so those aren't checked. For a localised carrier only the closed shell at its structure was repeated, since its energy is taken from that.", "levels_above_valence_band": {"(−1/−2)": {"VASP_eV": 1.08, "dft_eV": 1.08, "difference_as_percent_of_the_gap": 0.0}}, "formation_energy_from_the_elements_in_mid_gap": {"VASP_eV": 3.43, "dft_eV": 3.21, "difference_as_percent": -6.4}, "search_by_charge": {"0": "It found no state more than 0.05 eV lower.", "−2": "It found no state more than 0.05 eV lower."}}}, "HSE06": {"method": {"name": "HSE06 supercell at one k-point, with the atoms relaxed from where r²SCAN left them after a search in PBEsol, and corrected for its size, with r²SCAN's changes of energy in a larger supercell of 192 atoms", "program": "Our DFT code, after the semilocal runs in VASP 6.6.1, with our own scripts for the search, the relaxations and the size correction", "known_error": "As it's run here, against 18 measured levels of s and p elements on a site (13 in Si or Ge), this method was 0.08 eV off on average, or 9% of the gap (36% at worst), and mostly too high, where guessing mid-gap is 32% off. That passed our mark. The tests of the method as it's run here weren't blind: the calculation, and our rules for which values count, were refined after results on those cases had been seen, though nothing was fitted to them. It usually binds a localised hole less deeply than the study in r²SCAN does."}, "values": {"host_band_gap_eV": 5.74, "stable_charges": [0, -2], "further_charges_may_be_stable": true, "transition_levels": [{"charges": "0/-2", "above_valence_band_eV": 1.12, "below_conduction_band_eV": 4.61}]}}, "DD-RSH-CAM": {"method": {"name": "DD-RSH-CAM supercell at one k-point, with the atoms relaxed from where r²SCAN left them after a search in PBEsol, and corrected for its size, with r²SCAN's changes of energy in a larger supercell of 192 atoms", "program": "Our DFT code, after the semilocal runs in VASP 6.6.1, with our own scripts for the search, the relaxations and the size correction", "known_error": "As it's run here, against 16 measured levels of s and p elements on a site (13 in Si or Ge), this method was 0.10 eV off on average, or 10% of the gap (42% at worst), and mostly too high, where guessing mid-gap is 31% off. That passed our mark. It gave no value for 2 more. The tests of the method as it's run here weren't blind: the calculation, and our rules for which values count, were refined after results on those cases had been seen, though nothing was fitted to them. Localised holes have come out over 1 eV too deep, which for Li in MgO is over 150% of the measured depth."}, "values": {"host_band_gap_eV": 6.72, "stable_charges": [0, -2], "further_charges_may_be_stable": true, "transition_levels": [{"charges": "0/-2", "above_valence_band_eV": 1.83, "below_conduction_band_eV": 4.9}]}}}, "formation_energy_from_the_elements_in_mid_gap": {"about": "The guest comes from its element at 0 K, and any atom that it replaces returns to its own, so no compound limits their chemical potentials. The Fermi level is in the middle of HSE06's gap, and each method has its own lowest charge there. The elements have r²SCAN's structures and magnetic orders in each method, but for weak moments and moves worth under 0.05 eV, and any change that r²SCAN found in a larger supercell is added in each. Unless it's noted otherwise, the r²SCAN and rev-vdW-DF2 values are VASP's, shifted by our DFT code's difference from it on single points in r²SCAN. The HSE06 value comes from the same code and supercells as its levels, with no dispersion forces. The rev-vdW-DF2 value comes from single points in VASP on r²SCAN's structures and spins, at each charge within 0.5 eV of the lowest in r²SCAN. HSE06's and rev-vdW-DF2's formation energies haven't been checked against measurements. HSE06's value rests on elemental Hf, and a hybrid is poorly suited to a metal with partly filled d bands. The shift of VASP's values is 0.22 eV downwards.", "r²SCAN": {"program": "VASP, shifted towards our DFT code", "charge": -2, "energy_eV": 3.21}, "HSE06": {"program": "our DFT code", "charge": -2, "energy_eV": 3.33, "by_charge_with_fermi_level_at_valence_band_top_eV": {"0": 6.82, "−2": 9.07}}, "rev-vdW-DF2": {"program": "VASP, shifted towards our DFT code", "charge": -2, "energy_eV": 2.75}, "agreement": {"on_the_sign": "they agree", "spread_eV": 0.58, "spread_as_percent_of_the_mean_size": 19}}, "explaining_quantities": {"about": "These are for the first supercell, and the charges that came out stable, except those whose energy is only an estimate. Each functional relaxes from the last one's structure, and stops once it's predicted to gain under 8 meV more (16 in r²SCAN, after its first step), so distances may be a few hundredths of an Å off its own minimum, or still the last one's. One k-point can split bonds that should be equal, by as much as 6% for a soft centre in a narrow gap, and so a splitting of that size doesn't show a real distortion. A guest's move off its site may be false too. Orbitals are Kohn–Sham ones at the supercell's one k-point, which misses the band edges, and count from that functional's own valence-band top with no correction for the cell's charge, so they aren't transition levels. The nearest atoms needn't all be bonded.", "host_band_edges_on_r²SCAN's_structure_with_the_mean_potentials_aligned": {"r²SCAN": {"valence_band_top_eV": 0.0, "conduction_band_bottom_eV": 4.57}, "HSE06": {"valence_band_top_eV": -0.73, "conduction_band_bottom_eV": 4.98}}, "host_static_permittivity_in_r²SCAN_principal_values": [20.5, 24.6, 25.8], "r²SCAN": {"moments_and_shares": "within VASP's atomic spheres", "nearest_atoms_of_the_replaced_atom_Å": {"O": [2.03, 2.11, 2.13, 2.13, 2.14, 2.23, 2.25]}, "by_charge": {"0": {"no_atom_moved_in_this_functional": true, "nearest_atoms_Å": {"O": [2.13, 2.24, 2.32, 2.33, 2.35, 2.37]}, "guest_off_its_site_Å": 0.23, "largest_move_of_a_host_atom_Å": 0.89, "the_cell's_moment_μB": 0, "highest_filled_orbital": {"eV": -0.04, "percent_on_the_guest": 0}, "lowest_empty_orbital": {"eV": 3.59, "percent_on_the_guest": 0}}, "-1": {"nearest_atoms_Å": {"O": [2.23, 2.24, 2.3, 2.31, 2.33, 2.35, 2.39]}, "guest_off_its_site_Å": 0.06, "largest_move_of_a_host_atom_Å": 0.24, "percent_of_the_trapped_carrier_on_the_guest": 1}, "-2": {"no_atom_moved_in_this_functional": true, "nearest_atoms_Å": {"O": [2.18, 2.23, 2.3, 2.34, 2.36, 2.36, 2.4]}, "guest_off_its_site_Å": 0.06, "largest_move_of_a_host_atom_Å": 0.24, "the_cell's_moment_μB": 0, "highest_filled_orbital": {"eV": -0.01, "percent_on_the_guest": 0}, "lowest_empty_orbital": {"eV": 4.63, "percent_on_the_guest": 0}}}}, "HSE06": {"moments_and_shares": "Hirshfeld's and Voronoi's, in our DFT code", "nearest_atoms_of_the_replaced_atom_Å": {"O": [2.04, 2.14, 2.14, 2.14, 2.23, 2.26]}, "by_charge": {"0": {"nearest_atoms_Å": {"O": [2.13, 2.24, 2.32, 2.34, 2.35, 2.35]}, "guest_off_its_site_Å": 0.24, "largest_move_of_a_host_atom_Å": 0.94, "the_cell's_moment_μB": 0, "highest_filled_orbital": {"eV": -0.04, "percent_on_the_guest": 0}, "lowest_empty_orbital": {"eV": 5.34, "percent_on_the_guest": 0}}, "-2": {"nearest_atoms_Å": {"O": [2.19, 2.24, 2.31, 2.33, 2.36, 2.36, 2.41]}, "guest_off_its_site_Å": 0.06, "largest_move_of_a_host_atom_Å": 0.23, "the_cell's_moment_μB": 0, "highest_filled_orbital": {"eV": -0.05, "percent_on_the_guest": 0}, "lowest_empty_orbital": {"eV": 5.8, "percent_on_the_guest": 0}}}}, "DD-RSH-CAM": {"moments_and_shares": "Hirshfeld's and Voronoi's, in our DFT code", "nearest_atoms_of_the_replaced_atom_Å": {"O": [2.04, 2.11, 2.15, 2.24, 2.3]}, "by_charge": {"0": {"nearest_atoms_Å": {"O": [2.14, 2.25, 2.33, 2.34, 2.37, 2.38]}, "guest_off_its_site_Å": 0.23, "largest_move_of_a_host_atom_Å": 0.99, "the_cell's_moment_μB": 0, "highest_filled_orbital": {"eV": -0.04, "percent_on_the_guest": 0}, "lowest_empty_orbital": {"eV": 6.46, "percent_on_the_guest": 1}}, "-2": {"nearest_atoms_Å": {"O": [2.19, 2.24, 2.31, 2.32, 2.35, 2.37, 2.44]}, "guest_off_its_site_Å": 0.06, "largest_move_of_a_host_atom_Å": 0.23, "the_cell's_moment_μB": 0, "highest_filled_orbital": {"eV": -0.02, "percent_on_the_guest": 0}, "lowest_empty_orbital": {"eV": 6.81, "percent_on_the_guest": 0}}}}}, "structure": {"host": {"relaxed_in": "r²SCAN", "relaxed_by": "our DFT code", "cell": {"a": 5.051, "b": 5.078, "c": 5.266, "beta": 90.03}, "sites": [["Hf", "2a", 0.2324, 0, 0.032], ["Zr", "2a", 0.234, 0.501, 0.4687], ["O", "2a", 0.0368, 0.2497, 0.7328], ["O", "2a", 0.0386, 0.7501, 0.7708], ["O", "2a", 0.428, 0.1385, 0.3663], ["O", "2a", 0.4337, 0.6431, 0.1328]], "starting_structure": "an ordered model of a disordered alloy, made by putting other elements into a structure from the Materials Project or the Crystallography Open Database and relaxing it with the learned potential PET-OMat"}, "defect_in_r²SCAN": {"supercell_vectors_Å": [[-0.005, 0.0, 10.532], [10.099, 0.0, 5.265], [-0.002, 10.155, 5.266]], "the_16_nearest_atoms_from_the_guest_by_charge_Å": {"0": [["O", -0.95, -1.25, -1.43], ["O", 1.86, 1.03, 0.09], ["O", -1.29, -1.22, 1.37], ["O", -1.28, 1.5, 1.24], ["O", 1.44, 1.01, 1.54], ["O", -0.91, 1.48, -1.59], ["O", 1.19, -1.94, 0.67], ["O", 1.83, -1.58, -1.93], ["Hf", -2.19, -2.43, -0.26], ["O", -3.17, 0.86, -0.75], ["Zr", -2.18, 0.13, -2.59], ["Zr", 0.17, -2.42, 2.37], ["Hf", -2.15, 2.67, -0.25], ["Zr", -2.16, 0.15, 2.69], ["Zr", 0.12, 2.76, 2.36], ["O", 1.18, 0.85, -3.35]], "-1": [["O", -1.03, -1.29, -1.49], ["O", 1.85, 0.87, -0.91], ["O", 1.08, 0.84, 1.84], ["O", -1.41, -1.31, 1.28], ["O", -1.46, 1.4, 1.16], ["O", 1.1, -1.99, 0.59], ["O", -1.04, 1.39, -1.65], ["O", 1.77, -1.77, -2.07], ["Zr", 0.04, -2.5, 2.27], ["Hf", -2.29, -2.49, -0.35], ["Zr", 0.05, 2.58, 2.29], ["Hf", -2.27, 2.57, -0.33], ["Zr", -2.29, 0.06, 2.61], ["Zr", -2.3, 0.05, -2.64], ["O", -3.34, 0.79, -0.87], ["O", 1.1, 3.36, 0.53]], "-2": [["O", 1.8, 0.85, -0.9], ["O", -1.09, -1.31, -1.44], ["O", 1.02, 0.83, 1.88], ["O", 1.03, -2.0, 0.63], ["O", -1.46, -1.32, 1.3], ["O", -1.51, 1.38, 1.18], ["O", -1.13, 1.37, -1.62], ["O", 1.68, -1.79, -2.03], ["Zr", -0.03, -2.51, 2.31], ["Hf", -2.36, -2.5, -0.3], ["Zr", -0.02, 2.57, 2.32], ["Hf", -2.35, 2.55, -0.29], ["Zr", -2.38, 0.02, -2.6], ["Zr", -2.35, 0.05, 2.64], ["O", 1.02, 3.34, 0.57], ["O", -3.42, 0.76, -0.82]]}}}, "notes": {"on all the methods": ["Charges from 0 to −2 were calculated, in a supercell of 96 atoms whose images lie 10.5 Å apart. There, at one mean-value k-point, away from Γ, VASP relaxed 42 defect structures with PBEsol, and then, with r²SCAN, the best at each charge that the defect held. A relaxation stops, often at its first step in the second functional, once it is predicted to gain under 4 meV more in the first or 8 meV in the second (16 after its first step), and that gain is counted. One that runs out of steps may have up to 50 meV left. The size correction (after Kumagai and Oba) uses a static permittivity of 20 to 26 by axis. Of the structures in PBEsol, 16 began from random distortions, at charges of 0 and −2, and ten of these came to no usable end. Where PBEsol left other forms near the best there, the lowest few were relaxed in r²SCAN too. That stage found no clearly lower state that is counted.", "No run was made at a positive charge, since the search stops where PBEsol shows no level of the defect's own for more holes, so such a state isn't ruled out.", "This Ca has no valence electron left to give once the defect's charge is −2, so at 0 the further holes are on the host's atoms.", "Only the nearest neighbours are listed, so longer bonds may be left out.", "Every value leaves out spin–orbit coupling, which in r²SCAN narrows the host's gap by 0.03 eV (1%).", "The host was relaxed with its symmetry kept. On a coarser k-mesh that both codes took, VASP's gap with the supercell's PAW files differs from our DFT code's in HSE06 by −0.027 eV (−0.5%), and in DD-RSH-CAM by −0.045 eV (−0.7%). The conduction-band bottom is set by our DFT code's gap, so depths below it from VASP's cells would change by as much against VASP's own.", "DD-RSH-CAM's share of exact exchange comes from the electronic permittivity in r²SCAN, and wasn't made self-consistent. Fitted to the screening in the random-phase approximation on r²SCAN's bands, its inverse range is 1.51 Å⁻¹.", "The search can still miss a lower structure. In 91 settled defects of a random sample, twelve further random starting structures at each charge that they held lowered the least energy at some Fermi level by over 0.1 eV in 11, in r²SCAN's first supercell. The median of those falls was 0.4 eV (17% of the gap), and the largest 1.9 eV. Counting unstable charges too, 27 of 424 states fell by over 0.1 eV. This record's values include no such further random structures.", "To scale any error here, 0.1 eV is 1.8% of this crystal's gap in HSE06. The tests and other runs of ours that the methods' notes cite mostly used earlier builds of the programs."], "on r²SCAN": ["Aligned by the mean electrostatic potential, HSE06's valence-band top lies 0.73 eV below r²SCAN's, and its conduction-band bottom 0.41 eV above r²SCAN's, whose gap is 4.57 eV with the supercell's settings. Unless it is said below, a deep level stays put while those edges move, so its depth changes by that edge's shift.", "With r²SCAN, VASP also relaxed the states that are stable or nearly so in a larger supercell, of 192 atoms whose images lie 14.3 Å apart, and corrected them likewise. That changed their energies by −0.04 eV at 0, +0.02 eV at −1 with the hole trapped and −0.02 eV at −2. The results include those changes, while the structures and the relaxation that follows a capture are the first cell's. Any other charge takes the change of the nearest one that was repeated without a trapped carrier. Counting from the valence-band top, the first cell alone gave (0/−1) unsettled at 0.82 eV; (−1/−2) at 1.11 eV.", "The level (0/−1) isn't settled, since if the localised hole comes out too deep, it comes out too near the valence band. The crossing (0/−2) doesn't depend on that, and lies 0.98 eV above the valence-band top. At the level (−1/−2) the hole is localised on a single O (one with 1 Ca, 1 Hf and 1 Zr neighbours). Its energy is taken from the orbital that it empties, in the distorted cell with that orbital filled, since r²SCAN would spread it out, and moves with the valence-band top from r²SCAN to HSE06.", "At a charge of −2, it has 7 O at 2.18 to 2.40 Å, where Hf had 7 O at 2.03 to 2.25 Å. At a charge of −1 the defect has the localised hole. 71% of its orbital is on one O, with 7% on another O nearby. The first O's bond to Hf, of 2.02 Å, lengthens by 0.11 Å, its bond to Zr, of 2.04 Å, lengthens by 0.16 Å, and its bond to Ca, of 2.18 Å, lengthens by 0.05 Å.", "These energies put the crystal 19 meV per atom above its competing phases of other formulas, which is within the functional's error, so it is taken as level with them, which narrows the chemical potentials' range or fixes them.", "At a charge of −1 the defect can capture an electron from the conduction-band bottom, which frees 4.63 eV. The atoms then move, by 2.4 amu^½ Å in mass-weighted distance, and give 1.11 eV to phonons, so the emission peaks at 3.51 eV. Of that relaxation, 0.30 eV is the correction for the cell's size, mostly for the ions' polarisation beyond it. The motion and its forces are only those within the cell. By the forces that set off that motion, the phonons' mean energy is 54 meV, and so the Huang–Rhys factor is 21. That makes the band 0.58 eV wide at half its height in the cold, and 0.65 eV at 300 K. The two states' parabolas cross 2.8 eV up, which is the classical barrier to capture without light. Any error in HSE06's gap passes into these energies. Stiff modes rule the phonons' mean energy, so the Huang–Rhys factor is a lower bound. The electron is taken from its band's edge, though by this method it first traps itself in this crystal, by 0.38 eV, which would lower the zero-phonon line by as much. In our tests of an earlier version of this method in GaN, emission peaks were 0.15 to 0.9 eV too low, or 4 to 26% of its gap.", "By this method a hole also traps itself in the perfect crystal, by 0.58 eV, so no more than the rest of its depth binds it to the defect.", "These numbers aren't settled, and are only for information. Counted from the valence-band top, the runs put the level (0/−1) at 0.88 eV.", "O₂ is taken as no richer than at 1000 K and 1 bar, and all else is at 0 K. With the Fermi level less than 2.99 eV below the conduction-band bottom its energy is below zero, so it would form until it had pushed the Fermi level back.", "The charge −1 is stable by only 0.10 eV, which is within this method's error, so it may not be stable at all. HSE06 often makes so wide a gap too narrow, by a few tenths of an eV or, in the widest, by over 2 eV, so levels may lie further from one edge or both than is given, and one just inside the true gap may be missed. The edges' error also passes into the formation energies of charged states, and of those with a shallow or localised carrier.", "The chemical potentials rest on energies at 0 K in r²SCAN, by our DFT code, of the elements, the host and any competing phases, each relaxed within its symmetry and searched for lower magnetic states in small cells. Those phases were picked from lists of known and predicted crystals by earlier calculations and learned potentials' estimates, so one may have been missed. Unmeasured cells that seem to be only the host with a little of the guest weren't counted.", "The potentials depend on a compound of which our lists have no measured structure. If it isn't really so stable, the defect would usually cost less.", "Between the charges 0 and −2 this Ca's Bader charge changes by only 0.02 e, so the carriers that make that difference probably lie mostly on the host's atoms."], "on HSE06": ["Our DFT code then relaxed the perfect cell and four of the defect's structures in HSE06, on the same lattice. The perfect cell's atoms moved by up to 0.02 Å, which gained 0.13 eV, and the defect's structures were given the same moves beforehand. The valence-band top and the gap of 5.74 eV are HSE06's by our DFT code for the crystal's own cell, whose atoms were relaxed likewise, but on a k-mesh and with its symmetry kept. That widened the gap by 0.03 eV.", "At each structure's end our DFT code searched for a lower electronic state, with the net spin free. The atoms were held in that search, so it can miss a state that is lower only once they have moved. For the states that count it found none more than 0.03 eV lower.", "With r²SCAN, VASP also relaxed the states that are stable or nearly so in a larger supercell, of 192 atoms whose images lie 14.3 Å apart, and corrected them likewise. That changed their energies by −0.04 eV at 0, +0.02 eV at −1 and −0.02 eV at −2. HSE06 wasn't run in that cell, and its energies at those charges are given the same changes. Any other charge takes the change of the nearest one that was repeated without a trapped carrier. Where its own hole is spread and not trapped, that state takes the change of the one without it.", "As the Fermi level rises through the gap, the defect's charge goes from 0 to −2. (0/−2) lies 1.12 eV above the valence-band top and 4.61 eV below the conduction-band bottom. It takes more than one electron at once (negative U), and there the charge −1 lies 0.28 eV higher. No positive state was found to be stable in the gap.", "Counting from the valence-band top, the study from r²SCAN's energies, in HSE06's gap of 5.71 eV on r²SCAN's structure, has (0/−1) unsettled at 0.88 eV; (−1/−2) at 1.08 eV. That study's energy at a charge of −1 isn't plain r²SCAN's, whose self-interaction tends to spread a carrier. The trapped hole's energy is taken from its orbital, as calculated in the same structure without that carrier.", "At a charge of −2, it has 7 O at 2.19 to 2.41 Å, where Hf had 7 O at 2.04 to 2.26 Å.", "The defect's own relaxation in HSE06 gained 0.06 eV at 0, 0.02 eV at −1 and 0.01 eV at −2. With self-interaction taken out, the study in r²SCAN traps a hole 1.08 eV from the valence-band top, at a charge of −1. Methods can differ by half an eV or more on such a carrier, even on one structure.", "The following capture's numbers are only for information, and aren't settled, since one of its two states isn't counted as stable. At a charge of 0 the defect can capture an electron from the conduction-band bottom, which frees 4.33 eV. The atoms then move, by 5.7 amu^½ Å in mass-weighted distance, and give 4.22 eV to phonons, so the emission peaks at 0.11 eV. Of that relaxation, 0.28 eV is the correction for the cell's size, mostly for the ions' polarisation beyond it. The motion and its forces are only those within the cell. By the forces that set off that motion, the phonons' mean energy is 45 meV, and so the Huang–Rhys factor is 93. That makes the band 1.03 eV wide at half its height in the cold, and 1.23 eV at 300 K. The two states' parabolas cross 0.00 eV up, which is the classical barrier to capture without light. Any error in HSE06's gap passes into these energies. This capture is at the level (0/−1), 1.41 eV above the valence-band top and 4.33 eV below the conduction-band bottom. That isn't among the levels above, since the state at a charge of −1 misses being stable by 0.28 eV where it comes nearest. In that state, with one unpaired electron and 76% of the atoms' spin on one O, it has 7 O at 2.22 to 2.40 Å, where Hf had 7 O at 2.04 to 2.26 Å.", "HSE06 often makes so wide a gap too narrow, by a few tenths of an eV or, in the widest, by over 2 eV, so levels may lie further from one edge or both than is given, and one just inside the true gap may be missed."], "on DD-RSH-CAM": ["Our DFT code then relaxed the perfect cell and four of the defect's structures in DD-RSH-CAM, on the same lattice. The perfect cell's atoms moved by up to 0.06 Å, which gained 0.25 eV, and the defect's structures were given the same moves beforehand. The valence-band top and the gap of 6.72 eV are DD-RSH-CAM's by our DFT code for the crystal's own cell, whose atoms were relaxed likewise, but on a k-mesh and with its symmetry kept. That widened the gap by 0.06 eV. DD-RSH-CAM's share of exact exchange falls from 100% at short range to 20% at long range, which is the inverse of the crystal's electronic permittivity, and is half way between at 0.3 Å. Where a band edge is made of d levels whose shell isn't full, DD-RSH-CAM's gap can be far too wide: by 1 to 3 eV in the monoxides from MnO to NiO (Liu et al., 2020, J. Phys.: Condens. Matter 32, 015502). In our tests it is 0.7 eV too wide in TiO₂, whose shell is empty, and in LiCoO₂, whose cobalt has no moment, it is 6.5 eV where HSE06 gives 4.2.", "At each structure's end our DFT code searched for a lower electronic state, with the net spin free. The atoms were held in that search, so it can miss a state that is lower only once they have moved. For the states that count it found none more than 0.03 eV lower.", "With r²SCAN, VASP also relaxed the states that are stable or nearly so in a larger supercell, of 192 atoms whose images lie 14.3 Å apart, and corrected them likewise. That changed their energies by −0.04 eV at 0, +0.02 eV at −1 and −0.02 eV at −2. DD-RSH-CAM wasn't run in that cell, and its energies at those charges are given the same changes. Any other charge takes the change of the nearest one that was repeated without a trapped carrier. Where its own hole is spread and not trapped, that state takes the change of the one without it.", "As the Fermi level rises through the gap, the defect's charge goes from 0 to −2. (0/−2) lies 1.83 eV above the valence-band top and 4.90 eV below the conduction-band bottom. It takes more than one electron at once (negative U), and there the charge −1 lies 0.12 eV higher. No positive state was found to be stable in the gap.", "Counting from the valence-band top, the study from r²SCAN's energies, in HSE06's gap of 5.7 eV, has (0/−1) unsettled at 0.88 eV; (−1/−2) at 1.08 eV. That puts (−1/−2) 4.63 eV below HSE06's conduction-band bottom. That study's energy at a charge of −1 isn't plain r²SCAN's, whose self-interaction tends to spread a carrier. The trapped hole's energy is taken from its orbital, as calculated in the same structure without that carrier.", "At a charge of −2, it has 7 O at 2.19 to 2.44 Å, where Hf had 7 O at 2.04 to 2.30 Å.", "The defect's own relaxation in DD-RSH-CAM gained 0.10 eV at 0, 0.04 eV at −1 and 0.01 eV at −2. With self-interaction taken out, the study in r²SCAN traps a hole 1.08 eV from the valence-band top, at a charge of −1. Methods can differ by half an eV or more on such a carrier, even on one structure.", "The following capture's numbers are only for information, and aren't settled, since one of its two states isn't counted as stable. At a charge of 0 the defect can capture an electron from the conduction-band bottom, which frees 4.77 eV. The atoms then move, by 5.6 amu^½ Å in mass-weighted distance, and give 4.51 eV to phonons, so the emission peaks at 0.27 eV. Of that relaxation, 0.27 eV is the correction for the cell's size, mostly for the ions' polarisation beyond it. The motion and its forces are only those within the cell. By the forces that set off that motion, the phonons' mean energy is 36 meV, and so the Huang–Rhys factor is 124. That makes the band 0.95 eV wide at half its height in the cold, and 1.22 eV at 300 K. The two states' parabolas cross 0.00 eV up, which is the classical barrier to capture without light. Any error in DD-RSH-CAM's gap passes into these energies. This capture is at the level (0/−1), 1.95 eV above the valence-band top and 4.77 eV below the conduction-band bottom. That isn't among the levels above, since the state at a charge of −1 misses being stable by 0.12 eV where it comes nearest. In that state, with one unpaired electron and 83% of the atoms' spin on one O, it has 7 O at 2.22 to 2.43 Å, where Hf had 7 O at 2.04 to 2.30 Å."]}, "run_times": ["HSE06 single point, with a search for lower states, in our DFT code, 2 runs (96 atoms): 774 to 1,058 s each on 8 vCPUs (AMD EPYC).", "HSE06 relaxation, with a search for lower states, in our DFT code, 5 runs (96 atoms): 505 to 3,067 s each on 8 vCPUs (AMD EPYC, Intel Xeon).", "HSE06 band edges of the host in our DFT code (12 atoms): 17 s on 16 vCPUs (AMD EPYC).", "HSE06 relaxation of the host's own cell in our DFT code (12 atoms): 60 s on 8 vCPUs (Intel Xeon).", "HSE06 band edges of the host in our DFT code (12 atoms): 54 s on 8 vCPUs (Intel Xeon).", "DD-RSH-CAM single point, with a search for lower states, in our DFT code, 2 runs (96 atoms): 1,252 to 2,055 s each on 8 vCPUs (AMD EPYC).", "DD-RSH-CAM relaxation, with a search for lower states, in our DFT code, 5 runs (96 atoms): 1,147 to 9,621 s each on 8 vCPUs (AMD EPYC, Intel Xeon).", "DD-RSH-CAM band edges of the host in our DFT code (12 atoms): 31 s on 16 vCPUs (AMD EPYC).", "DD-RSH-CAM relaxation of the host's own cell in our DFT code (12 atoms): 119 s on 8 vCPUs (AMD EPYC).", "DD-RSH-CAM band edges of the host in our DFT code (12 atoms): 67 s on 8 vCPUs (AMD EPYC).", "HSE06 single point of a reference in our DFT code, 2 runs (1 to 2 atoms): 13 to 61 s each on 8 vCPUs (AMD EPYC).", "r²SCAN single point, with a search for lower states, in our DFT code, 4 runs (96 atoms): 56 to 243 s each on 8 vCPUs (AMD EPYC, Intel Xeon).", "r²SCAN single point of a reference in our DFT code, 2 runs (1 to 2 atoms): 3 to 7 s each on 8 vCPUs (AMD EPYC)."]}